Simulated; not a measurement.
{"formula": "Cu3Ga2(SeO3)6", "space_group": "P2_1/c", "property": "magnetic ground state among collinear orders", "method": {"name": "r²SCAN+U (U = 3 eV on Cu)", "program": "dft", "known_error": "It can choose the wrong order, or give one to a crystal that really has none, and on three antiferromagnets of divalent Cu in our tests, r²SCAN with a U made the strongest coupling 1.3 to 1.9 times the measured one. Its competing phases and elements may have used one too. Put on one zero, their energies agreed within 0.13 meV per atom in nine of ten, but about one magnetic run in fifty ended in another state."}, "notes": ["The moments are spins alone, and a site's is that within a sphere whose radius is about 0.4 of its atom's shortest bond.", "A label such as Cu1 counts that element's sites, in the structure's order.", "In our tests on ten oxides and oxychlorides of divalent Cu, the gap in r²SCAN with a U missed measured ones by 0.4 eV on average, and was from 1.0 too narrow to 0.4 too wide."], "caution": "Some of these results are doubtful; see the notes after them.", "values": {"magnetic_order": "antiferromagnetic", "kind_of_order_is_decided_in_this_method": true, "net_moment_μB_per_formula_unit": 0.0, "site_moments_μB": {"Cu1": [0.72, -0.72], "Cu2": [0.71, -0.71], "O2": [0.11, -0.11], "O3": [0.04, -0.04], "O6": [0.05, -0.05]}, "list_of_orders": [{"order": "the ground state's order (spins opposed in none of the Cu1–Cu2 pairs at 3.22 Å, all at 3.62 Å and none of the Cu2–Cu2 pairs at 9.53 Å)", "energy_meV_per_magnetic_atom": -12.6}, {"order": "spins opposed in none of the Cu1–Cu2 pairs at 3.22 Å, all at 3.62 Å and all of the Cu2–Cu2 pairs at 9.53 Å", "energy_meV_per_magnetic_atom": -12.6}, {"order": "spins opposed in 1/4 of the Cu1–Cu2 pairs at 3.22 Å, 3/4 at 3.62 Å and half of the Cu2–Cu2 pairs at 9.53 Å", "energy_meV_per_magnetic_atom": -9.3}, {"order": "spins opposed in all of the Cu1–Cu2 pairs at 3.22 Å, all at 3.62 Å and all of the Cu2–Cu2 pairs at 9.53 Å", "energy_meV_per_magnetic_atom": -5.8}, {"order": "parallel spins", "energy_meV_per_magnetic_atom": 0}]}, "structure": {"cell": {"a": 12.291, "b": 8.199, "c": 7.608, "beta": 95.92}, "sites": [["Cu", "2a", 0, 0, 0], ["Cu", "4e", 0.1207, 0.1212, 0.3711], ["Ga", "4e", 0.3259, 0.5064, 0.1345], ["Se", "4e", 0.1065, 0.6871, 0.1862], ["Se", "4e", 0.286, 0.0972, 0.0513], ["Se", "4e", 0.456, 0.6979, 0.862], ["O", "4e", -0.0001, 0.7338, 0.5411], ["O", "4e", 0.0176, 0.5345, 0.2425], ["O", "4e", 0.1772, 0.0332, 0.1519], ["O", "4e", 0.1774, 0.5934, 0.0353], ["O", "4e", 0.2467, 0.0179, 0.8487], ["O", "4e", 0.2505, 0.1983, 0.5125], ["O", "4e", 0.3672, 0.7329, 0.1915], ["O", "4e", 0.3868, 0.5262, 0.9117], ["O", "4e", 0.4469, 0.1103, 0.7561]], "relaxed_in": "r²SCAN+U (U = 3 eV on Cu)", "starting_structure": "a measured one from the Crystallography Open Database"}, "ground_state": {"method": "r²SCAN+U", "program": "dft", "energy_above_hull_meV_per_atom": 0}, "notes_on_the_results": {"notes": ["By their coarse meshes of k-points, the list's energies can be several meV off.", "Spins are parallel out to 3.21 Å, and opposed in all of the Cu1–Cu2 pairs at 3.62 Å and in none of the Cu2–Cu2 pairs at 4.22 Å. The spins form alternating (001) layers, 1.0 to 1.8 Å apart.", "This is the lowest state found from 21 collinear starts. The list's distances and energies, per Cu, are from rougher runs with fewer k-points, on the structure relaxed from parallel spins. With the two compared states relaxed and with the full k-points, this state lies 13.4 meV per Cu below parallel spins. The list leaves out further states, from −9.0 up.", "The electrons with a U may settle in several states, and this is the lowest that a search found in this cell."]}}